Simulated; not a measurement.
{"formula": "CaYRhGe2", "space_group": "C2/m", "property": "optical response and colour of a metal", "method": {"name": "r²SCAN", "program": "dft", "known_error": "In our tests on 21 metals, its reflectance near 633 nm missed the measured one by 4 percentage points in the median, but by 19 to 28 in copper, TiN and AuAl₂, and in an earlier test by 38 in VN."}, "notes": ["The spectrum is that of independent particles, without local fields or spin–orbit coupling. The free electrons' damping isn't calculated, but taken as 0.1 eV. The transitions between bands are smeared by 0.1 eV, and their lifetimes, which would smooth peaks and dips, are left out.", "A reflectance is a flat surface's at normal incidence, and the colour is that of its mirror reflection in daylight. They and ε are means over polarisations. The film is free-standing and has that mean ε, and the sunlight is AM1.5G. The sphere is far smaller than the wavelength, and a value for a range is a mean over photon energy.", "The lowest plasmon is taken as the first energy at which ε₁ rises through zero with an ε₂ under 2, or under 5 if that zero is sharp. The strongest peak of energy loss can lie far higher. Over 8 eV ε₁ often grazes zero, so the plasmon can be many eV wide, and another zero could have counted. Its energy hasn't been tested against measurement."], "structure": {"cell": {"a": 10.778, "b": 4.329, "c": 10.248, "beta": 118.27}, "sites": [["Ca", "4i", 0.1826, 0, 0.1056], ["Y", "4i", 0.005, 0, 0.3275], ["Rh", "4i", 0.268, 0, 0.6185], ["Ge", "4i", 0.3565, 0, 0.433], ["Ge", "4i", 0.493, 0, 0.1277]], "relaxed_in": "r²SCAN", "starting_structure": "a calculated one from the Open Quantum Materials Database"}, "values": {"unscreened_plasma_energy_of_free_electrons_eV": 2.3, "least_unscreened_plasma_energy_over_polarisations_eV": 1.61, "polarisation_of_plasmon_and_onset": "in the direction in which the crystal conducts best", "lowest_plasmon_eV": 15.12, "interband_onset_eV": null, "reflectance_percent": {"450 nm": 46, "550 nm": 43, "633 nm": 47, "650 nm": 47}, "permittivity_at_633_nm": {"ε1": 5.3, "ε2": 17}, "interband_ε2": {"0.5 eV": 20, "0.75 eV": 21, "1 eV": 22, "1.25 eV": 19, "1.5 eV": 18, "2 eV": 16, "3 eV": 11, "5 eV": 8.2}, "colour_CIELAB": {"L*": 72, "a*": 2, "b*": -1, "C*": 3}, "sunlight_absorbed_by_an_opaque_piece_percent": 53, "daylight_through_a_10_nm_film_percent": 30, "width_of_hyperbolic_range_eV": 0.0, "absorption_of_a_small_sphere_in_water_um2_per_um3": {"400 to 700 nm": 15, "700 to 1350 nm": 5.6}, "mean_interband_ε2_from_800_to_2500_nm": 20}, "ground_state": {"method": "r²SCAN", "program": "dft", "energy_above_hull_meV_per_atom": 7, "magnetic_order": "none"}, "notes_on_the_results": {"notes": ["The free electrons' plasma energy is 2.30 eV (2.8 along b, 2.3 at 4° from a and 1.6 nearly perpendicular to the ab plane). The plasmon is given for light polarised in the direction in which the crystal conducts best. That polarisation's ε₁ first rises through zero at 0.49 eV, but with an ε₂ of 24 that is too damped to count as a plasmon. The lowest zero that is sharp, or has little loss, is the plasmon at 15.12 eV.", "Up to 8 eV, the mean ε₂ of the transitions between bands has a local peak of 23 at 0.9 eV. For light polarised in the direction in which the crystal conducts best, the ε₂ of the transitions between bands is already over 1 at 0.3 eV, the lowest energy that is looked at, so no onset is given. A clear window, in which it stays under 1 just above the plasmon, is looked for only where the plasmon lies under 5 eV.", "At 633 nm, depending on the polarisation, the reflectance runs from 45 to 50%, a contrast of 5 points.", "The absorption of a small sphere of it in water has no strong, clear peak between 0.5 and 5 eV, but rises to 55 μm² per μm³ by 5 eV. The sphere's plasmon needs ε₁ near −3.5 and a small ε₂.", "From 4.03 eV to 5.14 eV, ε₁ is negative for one polarisation and positive for another, and that is the widest of several such stretches. But to count as hyperbolic it has to be larger in size than ε₂ in both, and no such range is 0.05 eV wide. Within that stretch it comes nearest at 4.36 eV, where ε is −1.7 + 9.0i at 8° from c and 1.8 + 8.3i along b."]}, "run_times": {"this_property": ["r²SCAN single point with independent-particle optics (10 atoms, 300 k-points, 158 bands, k·p interpolation between the k-points): 54 s on 16 vCPUs (AMD EPYC)."]}}